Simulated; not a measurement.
{"formula": "AlAm2TaO6", "space_group": "I4/m", "property": "Bader charges", "method": {"name": "r²SCAN, with Bader's analysis of the density", "program": "our DFT code", "known_error": "In our tests on over 100 crystals, our DFT code's and VASP's mean charges of an element differed by 0.01 e in the median, and by about 0.3 e at most, in perchlorates, where our DFT code's match a calculation with all the electrons."}, "notes": ["A Bader charge is not an oxidation state: in a salt it's usually smaller, and in an alloy it also counts how the atoms share the space.", "Our own script averages the atoms' charges, and gives any maximum of the density on a bond between two like atoms of a non-metal or metalloid to those atoms.", "The values leave out spin–orbit coupling.", "The remaining notes are on the crystal's structure and ground state.", "Nearly all the compounds of Am from which the hull is built are copies of like elements' compounds, so a missing competing phase is likelier than usual.", "A partly filled 5f shell has several states in r²SCAN, and a calculation can end in one that is up to 0.1 eV per atom above the lowest, with another gap and another ranking of the magnetic orders. In our tests against measurement, r²SCAN bound trivalent americium too weakly, by about 0.8 eV for each Am atom, and tetravalent by 0.4. So it can make americium divalent where it really isn't.", "The ground state's moments on americium are the spins alone, without the orbital moments that spin–orbit coupling brings. In trivalent americium, the usual kind, the orbital moment cancels the spin, so americium may really have no moment.", "r²SCAN puts the filled 5f levels of americium too high and the empty ones too low, so the real gap may be much wider than r²SCAN's, as it was by 1.5 to 2 eV in our tests of three dioxides.", "The ground state's two gaps alone don't show whether spin–orbit coupling has inverted the bands.", "With spin–orbit coupling a gap in r²SCAN is usually too narrow, unless the bands are inverted, so it needn't be nearer the real one than the gap without.", "r²SCAN can choose the wrong magnetic order, or give one to a crystal that really has none."], "values": {"mean_charges_e": {"Al": 2.6, "Am": 1.65, "Ta": 2.83, "O": -1.45}, "mean_basin_volumes_Å3": {"Al": 3.2, "Am": 18.2, "Ta": 9.0, "O": 11.6}}, "structure": {"cell": {"a": 5.493, "c": 7.842}, "sites": [["Al", "2a", 0, 0, 0], ["Am", "4d", 0, 0.5, 0.25], ["Ta", "2b", 0, 0, 0.5], ["O", "4e", 0, 0, 0.2443], ["O", "8h", 0.2116, 0.2763, 0]], "relaxed_in": "r²SCAN", "starting_structure": "a guess, made by putting other elements into another crystal's structure, with its cell estimated from like compounds, by learned potentials and a fit to DFT's volumes"}, "ground_state": {"method": "r²SCAN", "program": "our DFT code", "energy_above_hull_meV_per_atom": 0, "magnetic_order": "antiferromagnetic"}, "run_times": {"this_property": ["Our DFT code, r²SCAN single point with Bader charges (10 atoms, 300 k-points, spin-polarised): 97 s on 4 vCPUs (Intel Xeon)."]}}